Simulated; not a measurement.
{"formula": "LiPd2Pb", "space_group": "Fm-3m", "property": "optical response and colour of a metal", "method": {"name": "r²SCAN", "program": "dft", "known_error": "In our tests on 21 metals, its reflectance near 633 nm missed the measured one by 4 percentage points in the median, but by 19 to 28 in copper, TiN and AuAl₂, and in an earlier test by 38 in VN."}, "notes": ["The spectrum is that of independent particles, without local fields or spin–orbit coupling. The free electrons' damping isn't calculated, but taken as 0.1 eV. The transitions between bands are smeared by 0.1 eV, and their lifetimes, which would smooth peaks and dips, are left out.", "A reflectance is a flat surface's at normal incidence, and the colour is that of its mirror reflection in daylight. They and ε are means over polarisations. The film is free-standing and has that mean ε, and the sunlight is AM1.5G. The sphere is far smaller than the wavelength, and a value for a range is a mean over photon energy.", "The lowest plasmon is taken as the first energy at which ε₁ rises through zero with an ε₂ under 2, or under 5 if that zero is sharp. The strongest peak of energy loss can lie far higher.", "The remaining notes are on the crystal's structure and ground state.", "A real form can lie above another if it is made at high pressure or temperature. DFT can also misrank two forms, as r²SCAN puts rutile above anatase, and hcp Co above bcc."], "caution": "The crystal's structure or ground state is in some doubt; see the notes after the results.", "values": {"unscreened_plasma_energy_of_free_electrons_eV": 6.91, "lowest_plasmon_eV": 6.97, "interband_onset_eV": null, "reflectance_percent": {"450 nm": 38, "550 nm": 44, "633 nm": 64, "650 nm": 68}, "permittivity_at_633_nm": {"ε1": -6.0, "ε2": 5.2}, "interband_ε2": {"0.5 eV": 84, "0.75 eV": 23, "1 eV": 8.6, "1.25 eV": 4.5, "1.5 eV": 3.4, "2 eV": 4.6, "3 eV": 6.5, "5 eV": 6.0}, "plasmonic_quality_−ε1/ε2_at_633_nm": 1.2, "colour_CIELAB": {"L*": 74, "a*": 11, "b*": 10, "C*": 15}, "sunlight_absorbed_by_an_opaque_piece_percent": 30, "daylight_through_a_10_nm_film_percent": 54, "absorption_of_a_small_sphere_in_water_um2_per_um3": {"400 to 700 nm": 35, "700 to 1350 nm": 3.5}, "mean_interband_ε2_from_800_to_2500_nm": 18}, "structure": {"cell": {"a": 6.432}, "sites": [["Li", "4a", 0, 0, 0], ["Pd", "8c", 0.25, 0.25, 0.25], ["Pb", "4b", 0.5, 0.5, 0.5]], "relaxed_in": "r²SCAN", "starting_structure": "a measured one from the Crystallography Open Database"}, "ground_state": {"method": "r²SCAN", "program": "dft", "energy_above_hull_meV_per_atom": 7, "magnetic_order": "none"}, "notes_on_the_results": {"notes": ["The mean ε₁ first rises through zero at 3.15 eV, but with an ε₂ of 6.1 that is too damped to count as a plasmon. The lowest zero that is sharp, or has little loss, is the plasmon at 6.97 eV.", "Up to 8 eV, the mean ε₂ of the transitions between bands has local peaks of 87 at 0.5 eV, 9.0 at 4.3 eV and 4.9 at 7.6 eV. It is already over 1 at 0.3 eV, the lowest energy that is looked at, so no onset is given. A clear window, in which it stays under 1 just above the plasmon, is looked for only where the plasmon lies under 5 eV.", "Between 0.5 and 5 eV, a small sphere of it in water absorbs with its most prominent peak at 2.12 eV, where its cross-section for each volume is 42 μm² per μm³ and ε is −3.7 + 5.5i. By 5 eV that cross-section has risen further, to 78. The sphere's plasmon needs ε₁ near −3.5 and a small ε₂.", "The remaining notes are on the crystal's structure and ground state.", "The crystal lies 7 meV per atom above another structure of this formula, one from OQMD in space group I4/mmm."]}, "run_times": {"this_property": ["r²SCAN single point with independent-particle optics (4 atoms, 1,024 k-points, 31 empty bands): 58 s on 4 vCPUs (AMD EPYC)."]}}